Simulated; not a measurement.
{"formula": "Ca2FeAlO5", "space_group": "Ima2", "property": "lattice thermal conductivity", "of": {"temperature_K": 300}, "method": {"name": "the phonons' Boltzmann equation with three-phonon, four-phonon and isotope scattering but none by spins, and wave-like tunnelling between branches, on forces from r²SCAN+U", "program": "The DFT code, phono3py 4.13 and FourPhonon 1.3, with our own scripts for the force constants", "known_error": "In our test of r²SCAN near 300 K on 7 crystals with such strongly damped phonons, it was typically a factor of 1.4 from the measured value, and mostly too low. None of those was a metal or a magnet, or held hydrogen."}, "notes": ["The crystal is taken as perfectly ordered, and any mixing of its elements on one kind of site, as in a solid solution, would usually lower the conductivity, and greatly if their masses differ widely.", "The conductivity is a mean over directions, for the perfect lattice as it is at 0 K, whether or not that survives to this temperature.", "The force constants were fitted to the forces in 78 randomly displaced supercells, with Born charges found by perturbation theory with PBEsol+U, on the crystal as relaxed in that, with a U of 3.5 eV on Fe.", "The forces are those of the antiferromagnetic state that was calculated, at 0 K. Heat that the spins carry is left out, and so is their scattering of phonons. That scattering would lower the lattice's part, above all where the spins are disordered. In our test at 300 K, MnF₂, MnO and MnTe, and NiO and Fe₂O₃ with a U, came out at 0.7 to 1.4 times their measured conductivities, but Cr₂O₃ at 3.4 times.", "The strongest bonds set the cubic forces' share, which says little of a loosely held atom.", "The carriers' medians are weighted by the heat that each mode carries, and that of the free path needn't be the product of the other two. These medians follow whichever modes still carry the heat, so more scattering can raise them.", "Branches are counted from the lowest at each wavevector.", "The phonons' mesh has 378 wavevectors, and a listed mode's share of the heat is that of all its equivalent wavevectors together. The modes nearest Γ also stand for the longer waves that the mesh misses, so their shares, and those of the lowest frequencies, depend on the mesh.", "Tunnelling between branches is in the conductivity, and is left out of the shares of the heat and of the medians.", "An element's sites are numbered in the order in which the structure lists them.", "The heat capacity and the diffusivity too are the vibrations' alone.", "Wavevectors q are in the reciprocal axes of the conventional cell. After ≡ comes the shortest equivalent one.", "The remaining notes are on the crystal's structure and ground state.", "In our tests on oxides, the gap in r²SCAN with a U missed measured ones by 0.5 eV on average, and was about as often too wide as too narrow.", "r²SCAN+U can choose the wrong magnetic order, or give one to a crystal that really has none."], "caution": "Some of these results are doubtful; see the notes after them.", "values": {"conductivity_W_per_m_K": 2.8, "conductivity_by_axis_W_per_m_K": {"a": 2.3, "b": 2.8, "c": 3.3}, "isotopically_pure_conductivity_W_per_m_K": 2.8, "conductivity_in_100_nm_grains_W_per_m_K": 2.5, "conductivity_by_axis_within_one_100_nm_grain_W_per_m_K": {"a": 2.0, "b": 2.4, "c": 3.0}, "frequency_below_which_heat_is_carried_in_100_nm_grains_cm-1": {"50%": 107, "90%": 515}, "percent_of_heat_by_the_lowest_three_branches_in_100_nm_grains": 52, "lattice_thermal_diffusivity_mm2_per_s": 1.1, "isochoric_heat_capacity_MJ_per_m3_K": 2.64, "heat_carriers": {"median_free_path_nm": 8.8, "median_speed_km_per_s": 3.7, "median_lifetime_ps": 2.3, "percent_of_heat_capacity_that_carries_half_the_heat": 0.8}, "frequency_below_which_heat_is_carried_cm-1": {"50%": 82, "90%": 467}, "percent_of_heat_by_frequency_cm-1": {"0 to 100": 57, "100 to 200": 15, "200 to 300": 8, "300 to 400": 6, "400 to 500": 5, "500 to 600": 5, "over 600": 4}, "percent_of_heat_by_branch": {"1": 17, "2": 26, "3": 16, "4": 3, "5": 2, "6": 1, "7 to 54": 35}, "modes_that_carry_the_most_heat": [{"branch": 3, "at": "q = (0, 1/7, 0)", "equivalent_wavevectors": 2, "frequency_cm-1": 69, "speed_km_per_s": 7.7, "lifetime_ps": 5.5, "percent_of_heat": 3.5}, {"branch": 2, "at": "q = (1/3, 1/7, 1/9)", "equivalent_wavevectors": 8, "frequency_cm-1": 60, "speed_km_per_s": 4.3, "lifetime_ps": 6.3, "percent_of_heat": 3.4}, {"branch": 3, "at": "q = (0, 1/7, 1/9)", "equivalent_wavevectors": 4, "frequency_cm-1": 86, "speed_km_per_s": 7.5, "lifetime_ps": 3.6, "percent_of_heat": 3.2}, {"branch": 2, "at": "q = (1/3, 0, 0)", "equivalent_wavevectors": 2, "frequency_cm-1": 36, "speed_km_per_s": 4.5, "lifetime_ps": 15, "percent_of_heat": 3.0}, {"branch": 2, "at": "q = (0, 1/7, 0)", "equivalent_wavevectors": 2, "frequency_cm-1": 40, "speed_km_per_s": 4.5, "lifetime_ps": 13, "percent_of_heat": 2.9}, {"branch": 3, "at": "q = (1/3, 0, 0)", "equivalent_wavevectors": 2, "frequency_cm-1": 57, "speed_km_per_s": 7.2, "lifetime_ps": 5.7, "percent_of_heat": 2.8}, {"branch": 2, "at": "q = (0, 1/7, 1/9)", "equivalent_wavevectors": 4, "frequency_cm-1": 50, "speed_km_per_s": 4.3, "lifetime_ps": 8.9, "percent_of_heat": 2.7}, {"branch": 2, "at": "q = (1/3, 0, 1/9)", "equivalent_wavevectors": 4, "frequency_cm-1": 46, "speed_km_per_s": 4.3, "lifetime_ps": 8.6, "percent_of_heat": 2.5}], "heat_capacity_weighted_anharmonic_linewidth_percent_of_frequency": 4.4, "cubic_forces_at_classical_thermal_displacements_percent_of_harmonic": 15, "four_phonon_percent_of_heat_carrying_phonons_scattering": 13, "tunnelling_percent_of_conductivity": 29}, "structure": {"cell": {"a": 14.342, "b": 5.625, "c": 5.359}, "sites": [["Ca", "8c", 0.1095, 0.0306, 0], ["Fe", "4a", 0, 0, 0.4899], ["Al", "4b", 0.25, 0.5757, 0.0312], ["O", "4b", 0.25, 0.6495, 0.3596], ["O", "8c", 0.0149, 0.7462, 0.2416], ["O", "8c", 0.1463, 0.0724, 0.4633]], "relaxed_in": "r²SCAN+U (U = 2.5 eV on Fe)", "starting_structure": "a calculated one from the Materials Project"}, "ground_state": {"method": "r²SCAN+U", "program": "dft", "energy_above_hull_meV_per_atom": 0, "magnetic_order": "antiferromagnetic"}, "notes_on_the_results": {"notes": ["The conductivity would be 11% higher without four-phonon scattering, and unchanged in the relaxation-time approximation.", "Our own correction for the longest sound waves, which phono3py's mesh samples poorly, gives 11% of the conductivity.", "The grains' walls are taken to scatter every phonon. The conductivity in grains includes 0.82 W/(m K) of tunnelling, which was calculated again with the walls' scattering added to the modes' widths. The values by axis within one grain include tunnelling.", "Tunnelling isn't calculated again for the mean values without four-phonon scattering and with one isotope of each element, but is held at 0.82 W/(m K).", "By the fitted force constants, the lowest optical mode at Γ is 75 cm⁻¹, with 78% of its kinetic energy on O (73% on O2) and 22% on Ca; and the lowest mode of the waves that double the cell, at the zone-boundary point q = (0, 0, 1) ≡ (1, 0, 0), is 73 cm⁻¹, moving the atoms mostly along c, with 53% of its kinetic energy on Ca, 29% on Fe and 18% on O (17% on O2). A mode can be low because its atoms are heavy, so these shares needn't show which atom is held most loosely.", "At 300 K its phonons are strongly damped. Heat then also shifts their frequencies, which is left out, and can change the value by a third or more.", "A separate calculation of its harmonic spectrum, by frozen waves, found no imaginary mode at its own wavevectors."]}, "run_times": {"this_property": ["Drawing of randomly displaced supercells: 2 s on 4 vCPUs (AMD EPYC).", "r²SCAN+U single point, 82 runs (spin-polarised): from 6 s (54 atoms, 4 k-points) to 64 s (90 atoms, 9 k-points) on 16 vCPUs (AMD EPYC), summing to 29 min.", "PBEsol+U single point, 2 runs (18 atoms, spin-polarised): 13 s (48 k-points) and 65 s (200 k-points) on 4 vCPUs.", "PBEsol+U relaxation (18 atoms, 48 k-points, spin-polarised, 5 steps): 46 s on 4 vCPUs (Intel Xeon Platinum 8259CL).", "PBEsol+U single point with band energies, 3 runs (18 atoms, 200 k-points, spin-polarised): from 40 s (bands at 44 k-points) to 1.9 min (bands at 90 k-points) on 4 vCPUs, summing to 3.6 min.", "PBEsol+U DFPT permittivity and Born charges with their ground state (18 atoms, 75 k-points, further k-points of its own for the field's response, spin-polarised): 82 s on 16 vCPUs (AMD EPYC).", "phono3py and FourPhonon, phonon Boltzmann transport with three-phonon scattering and randomly sampled four-phonon processes, after a fit of force constants to given forces (18 atoms, 378 three-phonon q-points): 4.8 min on 16 vCPUs (AMD EPYC).", "Together these used 9.8 vCPU-hours."]}}